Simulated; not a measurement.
{"formula": "Rb3Ti2Cl9", "space_group": "Cmc2_1", "property": "electronic permittivity and Born charges", "method": {"name": "HSE06 perturbation theory, with the ions held, on the structure from r²SCAN+U+rVV10 (U = 1.4 eV on Ti), in its magnetic order", "program": "dft", "known_error": "In our tests of HSE06 on 15 magnetic insulators, beside four in which it gave no value or didn't finish, the electronic permittivity was typically 6% from the measured one, and no crystal's mean error was much over 10%, except in two compounds of Eu, whose values were 20 and 51% too high."}, "notes": ["The indices and the reflectance, at normal incidence, hold well below the gap and above the vibrations, and the polarisability is by Clausius and Mossotti's relation. A single permittivity is a mean over directions, and the single index and the reflectance follow from the mean electronic permittivity. The principal indices are listed lowest first, and the birefringence is their spread.", "Tensors have x along a and y in the plane of a and b, and a Born tensor is that of the atom at its site's listed position, with a row for each direction of the field. An element's sites are numbered in the structure's order.", "The structure's stability wasn't tested in HSE06.", "The remaining notes are on the crystal's structure and ground state.", "In our tests on five chlorides and bromides, the gap in r²SCAN with a U was up to 1.5 eV too narrow.", "r²SCAN+U+rVV10 can choose the wrong magnetic order, or give one to a crystal that really has none.", "A U can give moments to a compound with one d electron that really has none, as it does the metal SrVO₃, and VO₂, whose ions really pair.", "With a U, an order of the d orbitals can distort a crystal far more than it really does."], "caution": "The crystal's structure or ground state is in some doubt; see the notes after the results.", "structure": {"cell": {"a": 6.972, "b": 12.233, "c": 17.652}, "sites": [["Rb", "4a", 0, 0.0071, 0], ["Rb", "4a", 0, 0.3246, 0.3247], ["Rb", "4a", 0, 0.3365, 0.6774], ["Ti", "4a", 0, 0.3373, 0.0951], ["Ti", "4a", 0, 0.3428, 0.9085], ["Cl", "4a", 0, 0.1707, 0.1634], ["Cl", "4a", 0, 0.1785, 0.838], ["Cl", "4a", 0, 0.4986, 0.0048], ["Cl", "8b", 0.2375, 0.2592, 0.0004], ["Cl", "8b", 0.245, 0.4253, 0.8386], ["Cl", "8b", 0.2481, 0.0867, 0.6632]], "relaxed_in": "r²SCAN+U+rVV10 (U = 1.4 eV on Ti)", "starting_structure": "a calculated one from the Materials Cloud three-dimensional crystals database, as copied in the data set Massive Atomic Diversity"}, "values": {"electronic_permittivity": 2.97, "refractive_index": 1.72, "principal_refractive_indices": [1.686, 1.727, 1.753], "birefringence": 0.067, "reflectance_below_the_gap": 0.07, "electronic_polarisability_Å3_per_formula_unit": 35.6, "electronic_permittivity_tensor": [[3.07, 0, 0], [0, 2.84, 0], [0, 0, 2.98]], "born_charges_e": [{"site": "Rb1", "mean": 1.28, "tensor": [[1.44, 0, 0], [0, 1.35, 0.01], [0, 0, 1.06]]}, {"site": "Rb2", "mean": 1.29, "tensor": [[1.21, 0, 0], [0, 1.27, 0], [0, 0, 1.38]]}, {"site": "Rb3", "mean": 1.27, "tensor": [[1.16, 0, 0], [0, 1.27, -0.01], [0, -0.01, 1.37]]}, {"site": "Ti1", "mean": 3.07, "tensor": [[3.72, 0, 0], [0, 2.62, 0.12], [0, 0.06, 2.87]]}, {"site": "Ti2", "mean": 3.41, "tensor": [[4.13, 0, 0], [0, 2.6, -0.17], [0, -0.16, 3.5]]}, {"site": "Cl1", "mean": -1.16, "tensor": [[-1.0, 0, 0], [0, -1.38, 0.45], [0, 0.42, -1.08]]}, {"site": "Cl2", "mean": -1.18, "tensor": [[-1.04, 0, 0], [0, -1.36, -0.34], [0, -0.39, -1.15]]}, {"site": "Cl3", "mean": -1.13, "tensor": [[-0.84, 0, 0], [0, -1.33, 0], [0, 0.12, -1.22]]}, {"site": "Cl4", "mean": -1.05, "tensor": [[-1.1, 0.13, 0.1], [0.26, -0.77, -0.01], [0.05, -0.04, -1.28]]}, {"site": "Cl5", "mean": -1.23, "tensor": [[-1.77, -0.41, 0.78], [-0.31, -0.87, 0.2], [0.38, 0.22, -1.06]]}, {"site": "Cl6", "mean": -1.14, "tensor": [[-1.52, -0.31, 0.58], [-0.27, -0.88, 0.23], [0.43, 0.21, -1.03]]}]}, "ground_state": {"method": "r²SCAN+U+rVV10", "program": "dft", "energy_above_hull_meV_per_atom": 0, "magnetic_order": "ferromagnetic", "kind_of_order_is_decided_in_this_method": false}, "notes_on_the_results": {"notes": ["The remaining notes are on the crystal's structure and ground state.", "The crystal's relaxation began in space group P6_3/mmc with 28 atoms in the primitive cell, and didn't keep that symmetry.", "The magnetic order is undecided, since the lowest states are too close to rank with confidence.", "The gap depends on the order: in r²SCAN+U+rVV10 and on the same k-points, another state, with opposed spins and no net moment, has a gap that is 0.05 eV wider."]}, "run_times": {"this_property": ["HSE06 single point (28 atoms, 9 k-points, spin-polarised): 9.6 min on 16 vCPUs (Intel Xeon).", "HSE06 DFPT permittivity and Born charges with their ground state (28 atoms, 9 k-points, spin-polarised): 47 min on 32 vCPUs (Intel Xeon).", "Together these used 27 vCPU-hours."]}}